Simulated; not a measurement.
{"formula": "(H3O)F", "space_group": "Pnma", "property": "band gap", "method": {"name": "HSE06, without phonons or spin–orbit coupling, but for the values that name the coupling", "program": "dft", "known_error": "In our tests on crystals of molecules or rare-gas atoms, HSE06's gap was 2 to 4.6 eV narrower than our G₀W₀'s and 3.8 narrower than one measured band gap, though 0.3 above one edge of absorption."}, "notes": ["Coordinates of k are in the reciprocal axes of the conventional cell."], "caution": "The crystal's structure or ground state is in some doubt; see the notes after the results.", "structure": {"cell": {"a": 5.82, "b": 4.163, "c": 5.984}, "sites": [["O", "4c", 0.0694, 0.25, 0.167], ["H", "4c", 0.1918, 0.25, 0.0432], ["H", "8d", 0.0936, 0.0479, 0.2622], ["F", "4c", 0.3669, 0.25, 0.8768]], "relaxed_in": "r²SCAN+rVV10", "starting_structure": "a measured one, of the deuterated compound, from the Crystallography Open Database"}, "values": {"band_gap_eV": 9.19, "gap_type": "direct", "valence_top_at": "Γ", "conduction_bottom_at": "Γ", "least_direct_gap_eV": 9.19, "band_gap_with_spin_orbit_eV": 9.19}, "ground_state": {"method": "r²SCAN+rVV10", "program": "dft", "energy_above_hull_meV_per_atom": 0, "band_gap_eV": 7.62, "magnetic_order": "none"}, "notes_on_the_results": {"notes": ["The valence bands are as high at a point near k = (0.2, 0, 0), to within 0.01 eV.", "Spin–orbit coupling doesn't change the gap in r²SCAN on this structure, and so is taken not to change HSE06's.", "The remaining notes are on the crystal's structure and ground state.", "Its volume ends 10% smaller and its cell's a ends 6% shorter than in the measured structure from which it began. The calculation leaves out thermal and zero-point expansion."]}, "run_times": {"this_property": ["HSE06 single point with band energies (20 atoms, 54 k-points, bands at 8 k-points): 12 s on 16 vCPUs (AMD EPYC).", "r²SCAN single point, 2 runs (20 atoms): 6 s (72 k-points) and 11 s (280 k-points) on 4 vCPUs (AMD EPYC).", "r²SCAN single point with band energies (20 atoms, 72 k-points, bands at 103 k-points): 5 s on 16 vCPUs (AMD EPYC).", "r²SCAN single point with band energies (20 atoms, 72 k-points, bands at 11 k-points): 7 s on 4 vCPUs (AMD EPYC).", "r²SCAN+SOC single point with band energies (20 atoms, 72 k-points, with a search for the band edges over many further k-points): 5 s on 16 vCPUs (AMD EPYC).", "Together these used 7.5 vCPU-minutes.", "Of these, the runs added for a study of the band edges with spin–orbit coupling (methods run: r²SCAN, r²SCAN+SOC) used 4.3 vCPU-minutes.", "A calculation may also rest on runs that weren't added for it."]}}